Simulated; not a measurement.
{"formula": "Cs2SO4", "space_group": "Pnma", "property": "the optical frequencies, with the atoms that move in each", "method": {"name": "lattice dynamics at Γ, starting from the crystal as relaxed in optB88-vdW", "program": "VASP 6.6.1", "run_in": "optB88-vdW", "as_run": ["VASP calculated the vibrations at Γ from displacements in optB88-vdW, for the relaxed crystal."], "in_general": "The harmonic frequencies at the zone centre of the primitive cell are calculated in the ground state's own method and magnetic order, for a metal or an insulator. They leave out the longitudinal shift, anharmonicity and the rest of the zone, so they can't show that a crystal is stable. Against 15 or more crystals' measurements, r²SCAN's and HSE06's highest frequency was typically 2 or 3% off, more if soft. Our DFT code gives the force constants, or VASP the forces on displaced atoms, from which our own scripts take them. The scripts impose the crystal's symmetry and the acoustic sum rule, and find the modes."}, "notes": ["VASP calculated the vibrations at Γ from displacements in optB88-vdW, for the relaxed crystal."], "values": {"lowest_optical_vibration_at_Γ_in_cm⁻¹": 41, "highest_vibration_at_Γ_without_the_longitudinal_shift_in_cm⁻¹": 1073}, "structure": {"cell": {"a": 8.234, "b": 6.231, "c": 10.904}, "sites": [["Cs", "4c", 0.0126, 0.25, 0.1984], ["Cs", "4c", 0.3264, 0.25, 0.9087], ["S", "4c", 0.2584, 0.25, 0.5831], ["O", "4c", 0.2013, 0.25, 0.452], ["O", "4c", 0.4401, 0.25, 0.5887], ["O", "8d", 0.1935, 0.0533, 0.646]], "relaxed_in": "optB88-vdW", "starting_structure": "a measured one from the Crystallography Open Database"}, "notes_on_the_results": {"notes": ["Optical vibrations at Γ in cm⁻¹, each with the element that has the largest share of its kinetic energy: 41 (79% Cs), 46 (85% Cs), 51 (78% Cs), 52 (89% Cs), 53 (88% Cs), 55 (99% Cs), 57 (77% Cs), 57 (93% Cs), 59 (81% Cs), 60 (97% Cs), 61 (98% Cs), 62 (98% Cs), 63 (88% Cs), 65 (93% Cs), 67 (99% Cs), 71 (94% Cs), 73 (95% Cs), 73 (85% Cs), 75 (99% Cs), 84 (89% Cs), 88 (90% Cs), 89 (76% O), 91 (77% O), 103 (78% O), 104 (76% O), 104 (64% O), 107 (81% O), 109 (64% O), 112 (61% O), 113 (96% O), 114 (82% O), 114 (87% O), 115 (95% O), 115 (61% O), 117 (59% O), 120 (97% O), 122 (73% O), 123 (62% O), 125 (77% O), 125 (70% O), 127 (76% O), 129 (75% O), 131 (66% O), 132 (83% O), 140 (66% O), 415 (100% O), 418 (100% O), 419 (100% O), 421 (100% O), 422 (100% O), 422 (100% O), 423 (100% O), 424 (100% O), 569 (78% O), 570 (78% O), 572 (80% O), 573 (78% O), 574 (78% O), 574 (78% O), 575 (78% O), 575 (78% O), 577 (79% O), 577 (81% O), 579 (79% O), 585 (81% O), 907 (100% O), 907 (100% O), 907 (100% O), 909 (100% O), 1019 (54% O), 1025 (54% O), 1026 (54% O), 1026 (54% O), 1026 (54% O), 1028 (54% O), 1028 (54% O), 1039 (55% O), 1051 (54% O), 1056 (54% O), 1072 (54% O), 1073 (54% O). In a polar crystal these are the transverse frequencies.", "Each element's frequency in cm⁻¹, if one of its atoms moved in every primitive cell, all in step, with the other atoms held, as a root mean square over sites and directions: Cs 70, S 755 and O 561. The root mean square of all the frequencies at Γ, with the three acoustic ones as zero, is 512 cm⁻¹."]}, "run_times": {"this_calculation": ["VASP, optB88-vdW forces in one displaced cell for Γ phonons, 26 runs (28 atoms, 24 k-points): 4.7 to 12 min each on 16 vCPUs, summing to 3.4 h."]}}